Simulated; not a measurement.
{"formula": "PaOSCl", "space_group": "R3m", "property": "one free layer's structure and bands, and the energy to peel it off the crystal", "method": {"name": "r²SCAN+rVV10, with HSE06 for the gap that is marked so", "program": "dft", "known_error": "In our tests its exfoliation energies lay within the wide scatter of measurements for three crystals and 35% under the one measurement for a fourth, the gaps of 11 monolayers were on average a fifth narrower than tunnelling spectra give on a substrate (which itself narrows them), and the ionisation energies of three dichalcogenides were within 0.15 eV of the usual values on a substrate, so that with the narrow gaps their affinities came out 0.4 to 0.6 eV too large, while wide-gap BN's ionisation energy was 1.5 eV too small. Those tests were all without HSE06."}, "notes": ["The layer is polar, so its ionisation energies and affinities are for its lower face and then its upper one, by the heights in its structure.", "The layer's other figures leave out spin–orbit coupling.", "The shortest contact between the crystal's layers is S–Cl.", "The layer was relaxed with about 14 Å of vacuum between its images, keeping its symmetry, and wasn't tested for distortions or unstable vibrations. Its cell is converged to about 0.3% by its stress, with any steps made between relaxations in fixed cells.", "The space group and the ground state are the bulk crystal's, as are the sizes of the errors in the later notes, though their warnings about the method hold for the layer too.", "The remaining notes are on the crystal's structure and ground state.", "Few compounds of Pa have been made, so a missing competing phase is likelier than usual.", "Where empty 5f levels set the gap, that in r²SCAN+rVV10 can be far narrower than a hybrid functional's, and we haven't tested it against measurement.", "With spin–orbit coupling a gap in r²SCAN+rVV10 is usually too narrow, so it needn't be nearer the real one than the gap without."], "caution": "Some of these results are doubtful; see the notes after them.", "structure": {"free_layer": {"layer_group_in_its_standard_setting": "p3m1", "cell": {"a": 3.815, "b": 3.815, "gamma": 120.0}, "columns": ["element", "x", "y", "height_Å"], "atoms": [["Pa", 0.3333, 0.6667, 0.18], ["O", 0.6667, 0.3333, -0.026], ["S", 0.0, 0.0, 1.833], ["Cl", 0.0, 0.0, -1.833]], "relaxed_in": "r²SCAN+rVV10"}, "bulk_crystal": {"cell": {"a": 3.815, "c": 19.823}, "sites": [["Pa", "3a", 0, 0, 0], ["O", "3a", 0, 0, 0.3228], ["S", "3a", 0, 0, 0.7499], ["Cl", "3a", 0, 0, 0.565]], "relaxed_in": "r²SCAN+rVV10", "starting_structure": "a calculated one from the Alexandria database"}}, "values": {"exfoliation_energy_meV_per_Å2": 16.0, "exfoliation_energy_meV_per_atom": 50, "layer_band_gap_eV": 2.01, "layer_gap_is_direct": false, "layer_least_direct_gap_eV": 2.2, "layer_valence_top_at": "Γ", "layer_conduction_bottom_at": "K", "layer_band_gap_hse06_eV": 2.83, "layer_band_gap_with_spin_orbit_eV": 1.7, "layer_ionisation_energy_eV": [7.46, 7.37], "layer_electron_affinity_eV": [5.45, 5.36], "layer_step_in_vacuum_level_eV": 0.09, "layer_magnetic_order": "none", "layer_thickness_between_outermost_nuclei_Å": 3.67, "layer_strain_when_freed_percent": 0.0, "layer_spacing_in_the_crystal_Å": 6.61, "shortest_contact_between_layers_Å": 3.68}, "ground_state": {"method": "r²SCAN+rVV10", "program": "dft", "energy_above_hull_meV_per_atom": 8, "magnetic_order": "none"}, "notes_on_the_results": {"notes": ["Where the edges lie is less sure than the gap, since other valleys may come close.", "In HSE06, by the DFT code, at the same positions and without spin–orbit coupling or a dipole correction, the layer's gap is 2.83 eV, indirect by 0.32 eV. Spin–orbit coupling, which is left out, may narrow this gap, as it does those of UO₃'s forms by 0.4 to 1.0 eV (Wei et al., 2025). Without it, HSE06's gaps for four of those are 0.3 to 1.3 eV wider than the measured ones. The crystal's gap in HSE06 is 2.79 eV.", "In the DFT code's r²SCAN+rVV10, with no dipole correction, the layer's gap is 1.70 eV with spin–orbit coupling and 2.01 eV without."]}, "run_times": {"this_property": ["r²SCAN+rVV10 single point, 7 runs (4 atoms): from 6 s (36 k-points, cell with vacuum) to 16 s (144 k-points) on 4 vCPUs (Intel Xeon), summing to 84 s.", "r²SCAN+rVV10 relaxation in a fixed cell, 2 runs (4 atoms, 36 k-points, cell with vacuum): 15 s (5 steps) and 20 s (4 steps) on 4 vCPUs (Intel Xeon).", "r²SCAN+rVV10 single point with band energies, 4 runs (4 atoms, 36 k-points, cell with vacuum): from 14 s (bands at 61 k-points) to 24 s (bands at 39 k-points) on 4 vCPUs (Intel Xeon), summing to 71 s.", "HSE06 single point with band energies, 2 runs (4 atoms, bands at 5 k-points): 33 s (108 k-points) and 62 s (36 k-points, cell with vacuum) on 16 vCPUs (Intel Xeon).", "r²SCAN+rVV10+SOC single point with band energies (4 atoms, 36 k-points, bands at 11 k-points, cell with vacuum): 15 s on 4 vCPUs (Intel Xeon).", "r²SCAN+rVV10+SOC single point with band energies (4 atoms, 36 k-points, with a search for the band edges over many further k-points, cell with vacuum): 12 s on 16 vCPUs (Intel Xeon).", "Together these used 42 vCPU-minutes."]}}